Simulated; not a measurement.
{"formula": "Nb2CoGe", "space_group": "P2_1/m", "property": "magnetic moments under pressure", "method": {"name": "r²SCAN, from cells of slightly less and more volume with the shape and atoms relaxed, at 0 K", "program": "dft", "known_error": "In our tests of r²SCAN on three strongly magnetic metals, the net moment's fall with pressure was within 12% of the measured one in two of them, but three times too small in YFe₂, and in 29 crystals whose d ln m/d ln V was 1 or more, another meta-GGA found no magnetic order in half, and typically differed by a factor of two in the rest."}, "notes": ["The remaining notes are on the crystal's structure and ground state.", "r²SCAN puts the magnetic metals Cr, Fe and Co too low in energy beside many of their compounds, so one that has been made can seem unstable, most of all where that element is among its competing phases.", "r²SCAN can give a metal moments that are too large, or that the real one lacks, and can choose the wrong order."], "caution": "The crystal's structure or ground state is in some doubt; see the notes after the results.", "values": {"log_moment_slope_with_log_volume": 4.61, "hydrostatic_bulk_modulus_GPa": 177}, "structure": {"cell": {"a": 5.124, "b": 3.657, "c": 7.139, "beta": 111.12}, "sites": [["Nb", "2e", 0.2034, 0.25, 0.4197], ["Nb", "2e", 0.7334, 0.25, 0.9313], ["Co", "2e", 0.1322, 0.25, 0.8024], ["Ge", "2e", 0.6319, 0.25, 0.2899]], "relaxed_in": "r²SCAN", "starting_structure": "a calculated one from the Alexandria database"}, "ground_state": {"method": "r²SCAN", "program": "dft", "energy_above_hull_meV_per_atom": 105, "magnetic_order": "antiferromagnetic"}, "notes_on_the_results": {"notes": ["With 2% less and more volume (steps of 0.02 in ln V), and the shape and atoms relaxed, in the same magnetic order, the pressure changes by +3.66 and −3.44 GPa, which is a bulk modulus of 177 GPa. Each 1% of volume changes a by 0.32%, b by 0.27% and c by 0.38%, and the angles too.", "The integral of the spin density's size, which is 0.42 μB per atom, changes by −11.07% when squeezed and by +7.39% when stretched, so d ln m/d ln V is 4.61.", "The remaining notes are on the crystal's structure and ground state.", "In its magnetic order, a distortion shifts atoms by up to 0.02 Å, which is averaged out in the structure that is given."]}, "run_times": {"this_property": ["r²SCAN relaxation in a fixed cell, 11 runs (32 atoms, 192 k-points, spin-polarised): from 4.4 min (3 steps) to 16 min (5 steps) on 16 vCPUs (Intel Xeon), summing to 90 min."]}}